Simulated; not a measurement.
{"formula": "SiO2", "space_group": "I-42d", "property": "thermal expansion", "method": {"name": "the quasi-harmonic approximation to first order (Grüneisen's relation), by finite displacements in r²SCAN", "program": "The DFT code for the forces and stresses, with our own scripts for the phonons and their sums", "known_error": "In our test of r²SCAN on 31 insulators without moments, mostly simple and all bonded in three dimensions, the mean coefficient near 300 K was typically 9% from the measured one, and nine in ten were within 20%, while the seven whose axes were compared, all uniaxial, were typically 1 × 10⁻⁶/K off along an axis and 4 at worst, which a crystal that expands more may exceed."}, "notes": ["The phonons are frozen waves at 10 special wavevectors, in supercells of up to 36 atoms, with the crystal pulled and pushed by up to 0.8%.", "The modes and the stiffness are kept as at 0 K, so above 300 K a real crystal's coefficient usually rises further than these do.", "The full quasi-harmonic approximation, which lets the crystal soften as it swells and here, as a simplification, takes each frequency as a straight line in the strain, tends to overshoot in insulators.", "The listed modes are at the volume of 0 K, and their Grüneisen parameters are for pressure from all sides. A single mode's is less sure than a group's, above all at a low frequency.", "Left out are defects, melting and other changes of phase, and any anharmonicity beyond the modes' shift with strain.", "A mean coefficient is over the directions, and at one temperature unless a range is named. The bulk moduli are Reuss's bound. Those at 0 and 300 K are the static lattice's at those temperatures' volumes, so they have only the softening that comes from swelling. The modes are grouped by frequency, and their Grüneisen parameters are weighted by heat capacity. Those, the thermal pressures and any compliances are at the volume of 0 K with zero-point motion, and the mean coefficient is the thermal pressure over three times the modulus there.", "Wavevectors q are in the reciprocal axes of the conventional cell.", "The remaining notes are on the crystal's structure and ground state.", "A real form can lie above another if it is made at high pressure or temperature. DFT can also misrank two forms, as r²SCAN puts rutile above anatase, and hcp Co above bcc.", "The gap in r²SCAN is typically 20 to 30% too narrow, by our tests."], "caution": "Some of these results are doubtful; see the notes after them.", "values": {"mean_linear_expansion_at_300_K_1e-6_per_K": 7.7, "expansion_by_axis_at_300_K_1e-6_per_K": {"a": 15.1, "b": 15.1, "c": -7.0}, "thermal_pressure_by_axis_at_300_K_MPa_per_K": {"a": 0.61, "b": 0.61, "c": -0.16}, "compliances_at_0_K_per_TPa": {"S11 + S12": 23.6, "S13": -4.13, "S33": 12.3}, "mean_linear_expansion_by_temperature_1e-6_per_K": {"100 K": null, "200 K": 5.4, "300 K": 7.7, "400 K": 9.0, "500 K": 9.7, "700 K": 10.4, "1000 K": 10.9, "1300 K": null}, "mean_linear_expansion_from_300_to_1000_K_1e-6_per_K": 10.0, "fully_quasi_harmonic_expansion_at_300_K_1e-6_per_K": 7.7, "mean_gruneisen_parameter_at_300_K": 0.33, "mean_frequency_by_third_of_the_modes_cm-1": {"lowest": 196, "middle": 476, "highest": 1028}, "gruneisen_parameter_by_third_of_the_modes": {"lowest": 0.2, "middle": 0.5, "highest": 0.2}, "part_of_mean_expansion_by_third_of_the_modes_1e-6_per_K": {"lowest": 2.6, "middle": 4.5, "highest": 0.6}, "thermal_pressure_at_300_K_MPa_per_K": 0.54, "zero_point_swelling_percent_of_volume": 1.09, "volume_at_300_K_Å3_per_atom": 15.16, "density_at_300_K_g_per_cm3": 2.19, "static_bulk_modulus_GPa": 23, "bulk_modulus_at_0_K_GPa": 23, "bulk_modulus_at_300_K_GPa": 23, "heat_capacity_at_constant_pressure_at_300_K_J_per_K_mol_atoms": 14.8, "specific_heat_at_300_K_J_per_g_K": 0.738, "calculated_wavevectors": [{"at": "q = (1/6, 0, 1/6)", "percent_of_zone": 7.4, "modes_as_cm-1_and_gruneisen_parameter": [[36, 0.1], [44, 0.4], [88, -0.7], [156, 2.2], [170, 1.51], [337, 2.77], [369, 0.11], [423, 0.71], [441, 0.13], [464, 0.32], [518, 0.12], [760, 0.36], [777, 0.4], [796, 0.52], [1083, 0.0], [1089, 0.03], [1143, -0.2], [1230, -0.04]]}, {"at": "q = (1/6, 0, 1/2)", "percent_of_zone": 7.4, "modes_as_cm-1_and_gruneisen_parameter": [[40, -0.9], [107, -0.8], [123, 0.3], [207, 1.13], [242, 0.47], [361, 0.38], [369, 1.54], [391, 0.48], [431, 0.21], [441, 0.4], [531, 0.36], [715, 0.41], [796, 0.46], [805, 0.5], [1086, 0.02], [1088, 0.03], [1164, -0.18], [1221, -0.05]]}, {"at": "q = (1/6, 0, 5/6)", "percent_of_zone": 7.4, "modes_as_cm-1_and_gruneisen_parameter": [[40, -1.6], [109, -0.9], [222, 0.09], [283, 0.42], [311, 0.27], [319, 0.21], [353, 0.29], [384, 0.2], [398, 0.87], [417, 0.55], [577, 0.54], [649, 0.49], [811, 0.51], [821, 0.53], [1086, 0.02], [1088, 0.03], [1188, -0.14], [1208, -0.1]]}, {"at": "q = (1/2, 0, 1/2)", "percent_of_zone": 3.7, "modes_as_cm-1_and_gruneisen_parameter": [[49, 0.6], [52, 0.6], [182, 2.23], [250, -0.54], [290, -0.02], [323, 0.3], [339, 0.38], [394, 0.67], [434, 0.21], [452, 0.58], [497, 0.84], [730, 0.42], [782, 0.4], [809, 0.57], [1082, 0.0], [1088, 0.03], [1186, -0.14], [1197, -0.1]]}, {"at": "q = (1/2, 0, 1/6)", "percent_of_zone": 7.4, "modes_as_cm-1_and_gruneisen_parameter": [[44, -0.2], [121, 0.1], [205, 0.86], [223, 0.25], [260, 0.2], [295, -0.2], [362, 0.87], [401, 0.33], [421, 0.53], [455, 0.48], [526, 0.62], [703, 0.46], [789, 0.4], [820, 0.57], [1081, -0.01], [1088, 0.03], [1178, -0.15], [1207, -0.1]]}, {"at": "q = (1/3, 1/6, 1/2)", "percent_of_zone": 14.8, "modes_as_cm-1_and_gruneisen_parameter": [[84, 1.0], [97, -0.6], [188, -0.55], [207, 1.04], [276, 0.54], [324, 0.12], [361, 0.42], [384, 0.65], [432, 0.35], [448, 0.56], [526, 0.64], [708, 0.47], [787, 0.43], [817, 0.51], [1083, 0.0], [1087, 0.02], [1178, -0.16], [1208, -0.09]]}, {"at": "q = (1/3, 1/6, 1/6)", "percent_of_zone": 14.8, "modes_as_cm-1_and_gruneisen_parameter": [[81, 0.9], [93, -0.8], [140, 0.3], [193, 0.75], [230, 0.68], [340, -0.04], [355, 1.4], [408, 0.47], [423, 0.41], [449, 0.47], [542, 0.42], [724, 0.46], [782, 0.38], [809, 0.54], [1081, -0.01], [1087, 0.02], [1165, -0.17], [1220, -0.07]]}, {"at": "q = (1/3, 1/6, 5/6)", "percent_of_zone": 14.8, "modes_as_cm-1_and_gruneisen_parameter": [[107, -0.8], [151, 0.5], [197, -0.54], [249, 0.12], [274, 0.45], [324, 0.17], [344, 0.42], [384, 0.36], [419, 0.54], [436, 0.58], [564, 0.63], [657, 0.51], [805, 0.47], [824, 0.53], [1084, 0.01], [1086, 0.02], [1191, -0.14], [1201, -0.11]]}, {"at": "q = (1/2, 1/3, 1/6)", "percent_of_zone": 14.8, "modes_as_cm-1_and_gruneisen_parameter": [[98, 1.7], [150, 0.5], [186, -0.69], [252, -0.22], [284, -0.14], [310, 0.15], [340, 0.25], [376, 0.47], [421, 0.73], [434, 0.67], [590, 0.59], [661, 0.55], [798, 0.45], [814, 0.51], [1082, 0.0], [1084, 0.01], [1189, -0.15], [1207, -0.12]]}, {"at": "q = (1/2, 1/3, 1/2)", "percent_of_zone": 7.4, "modes_as_cm-1_and_gruneisen_parameter": [[131, 0.0], [142, 0.1], [221, -0.26], [221, 0.14], [267, 0.06], [318, 0.05], [326, 0.48], [364, 0.28], [437, 0.57], [447, 0.64], [573, 0.69], [667, 0.57], [795, 0.43], [819, 0.49], [1082, 0.0], [1084, 0.01], [1191, -0.14], [1202, -0.12]]}]}, "measured": ["Measured on SiO2 (α-quartz, P3121): Grüneisen parameter 0.67 (293 K).", "Measured on SiO2 (quartz, P3121): Grüneisen parameter 0.68.", "Measured on SiO2 (rutile type, P42/mnm): bulk modulus 313 GPa (single crystal, single-crystal XRD compression).", "Measured on SiO2 (amorphous, silica glass): bulk modulus 37 GPa.", "Measured on SiO2 (P42/mnm): bulk modulus 300 GPa (polycrystal, ultrasonic velocities and Archimedes density).", "Measured on SiO2 (phase not stated): density 2.6 g/cm³ (not fused silica).", "Measured on SiO2 (phase not stated): density 2.6 g/cm³ (298 K).", "Measured on SiO2 (hexagonal): density 2650 kg/m³ (298 K).", "Measured on SiO2 (amorphous, vitreous silica): heat capacity 44 J/(mol K) (293 K).", "Measured on SiO2 (quartz, P3121): heat capacity 44.7 J/(mol K) (single crystal, 300 K).", "Measured on SiO2 (quartz α): heat capacity 44.43 J/(mol K), or 14.81 J/(K·mol of atoms).", "Measured on SiO2 (amorphous, fused quartz fiber): linear thermal expansion coefficient 0.5 10⁻⁶/K.", "Measured on SiO2 (phase not stated): linear thermal expansion coefficient 13.1 10⁻⁶/K (single crystal, in the basal plane, 293 K).", "Measured on SiO2 (low quartz, P3121): linear thermal expansion coefficient 14 10⁻⁶/K (along c, 273 to 833 K).", "Measured on SiO2 (amorphous): linear thermal expansion coefficient 0.5 10⁻⁶/K (300 K).", "Measured on SiO2 (phase not stated): linear thermal expansion coefficient 13.37 10⁻⁶/K (single crystal, in the basal plane, 273 to 353 K).", "Measured on SiO2 (P3221): linear thermal expansion coefficient 7.5 10⁻⁶/K (along c, 298.15 K, fit to critically evaluated published measurements).", "Measured on SiO2 (quartz, P3121): linear thermal expansion coefficient 13.37 10⁻⁶/K (in the basal plane, 273 to 353 K).", "Measured on SiO2 (quartz, P3121): linear thermal expansion coefficient 7.8 10⁻⁶/K (along c, 298 K).", "Measured on SiO2 (P3121): volume 12.58 Å³/atom (diffraction).", "Measured on SiO2 (P3221): volume 12.58 Å³/atom (298 K, diffraction)."], "structure": {"cell": {"a": 4.951, "c": 7.315}, "sites": [["Si", "4a", 0, 0, 0], ["O", "8d", 0.0972, 0.25, 0.125]], "relaxed_in": "r²SCAN", "starting_structure": "a calculated one from the Materials Project"}, "ground_state": {"method": "r²SCAN", "program": "dft", "energy_above_hull_meV_per_atom": 6, "magnetic_order": "none"}, "notes_on_the_results": {"notes": ["As a check, a set that samples the zone more coarsely (3 special wavevectors, in supercells of up to 24 atoms) gives a mean coefficient of 8.5 × 10⁻⁶/K and a mean Grüneisen parameter of 0.36. Along an axis the two sets' coefficients differ by up to 1.9 × 10⁻⁶/K. Both sets were chosen by the learned potentials PET-OMAD and PET-MAD, which give 10.5 and −4.1 × 10⁻⁶/K for the mean coefficient, on structures that the potentials relaxed and DFT didn't.", "By 1300 K its length along an axis has changed by over 1.7%, beyond which this first-order theory isn't trusted. At face value, and if the crystal stays solid, its mean coefficient is 11.0 × 10⁻⁶/K at 1300 K, which isn't counted as a result.", "At 100 K these wavevectors give a mean coefficient of 1.8 × 10⁻⁶/K, which may be far off and isn't counted as a result, since they stand poorly for the lowest modes.", "In the coarser set of wavevectors, the Grüneisen parameters of the groups of modes differ by up to 0.04, and their mean frequencies by up to 1%.", "Modes with a negative Grüneisen parameter, which stiffen as the crystal swells, take 2.3 × 10⁻⁶/K from the mean coefficient, which is 23% of what the rest adds. In the coarser set that share is 21%. They lie at 154 cm⁻¹ on average, with 75% of their kinetic energy on O.", "In DFT the crystal has no imaginary mode at the wavevectors that were calculated for these numbers, near the volume that zero-point motion gives it. It is stable throughout the zone in the learned potentials PET-OMAD, PET-MAD and PET-OMat, on structures that the potentials relaxed and DFT didn't.", "A separate calculation of its harmonic spectrum, by frozen waves, found no imaginary mode at its own wavevectors.", "The remaining notes are on the crystal's structure and ground state.", "The crystal lies 6 meV per atom above another structure of this formula, a measured one (COD 9005017) in space group P3_221."]}, "run_times": {"this_property": ["The learned potential PET-OMAD, relaxation, and quasi-harmonic phonons in supercells (6-atom unit cell): 49 s on 4 vCPUs (Intel Xeon).", "The learned potential PET-MAD, relaxation, and quasi-harmonic phonons in supercells (6-atom unit cell): 54 s on 4 vCPUs (Intel Xeon).", "The learned potential PET-OMat, relaxation, and quasi-harmonic phonons in supercells (6-atom unit cell): 87 s on 4 vCPUs (AMD EPYC).", "r²SCAN single point, 192 runs: from 4 s (6 atoms, 245 k-points) to 29 s (24 atoms, 32 k-points) on 4 vCPUs (AMD EPYC), summing to 58 min.", "r²SCAN single point, 468 runs (36 atoms): from 7 s (20 k-points) to 24 s (3×3×3 k-mesh) on 16 vCPUs, summing to 86 min.", "Together these used 27 vCPU-hours."]}}